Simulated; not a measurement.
{"formula": "CoPt2Zn", "space_group": "Cmmm", "property": "relaxed structure and formation energy", "method": {"name": "r²SCAN", "program": "our DFT code", "known_error": "On magnetic metals in our tests, it missed measured formation enthalpies by 0.08 eV per atom and volumes by 2% on average. Its competing phases and elements may have used any of our builds. Put on one zero, their energies agreed within 0.13 meV per atom in nine of ten, but about one magnetic run in fifty ended in another state."}, "notes": ["A learned potential took the relaxation's first steps, and DFT finished it. No distortion of lower symmetry was looked for, except any that an order of spins or orbitals brings, so the crystal may be unstable against one.", "The values with spin–orbit coupling rest on a further run, with no atom moved and the spins started along c. All the others leave it out. In our tests on six compounds, our DFT code and VASP differed by 0.01 eV per atom on average in the coupling's effect on the formation energy.", "The hull is built from a list of measured and predicted phases of these elements, in the same method. Most of those were relaxed by a learned potential and then loosely by DFT, which in a few left the potential's cell as it was.", "In our tests the cohesive energies of 22 transition metals missed by 0.4 eV per atom on average, and a compound carries its elements' errors in proportion.", "The states at the Fermi level are averaged over about 0.1 eV.", "The formation energy is relative to ferromagnetic fcc Co (lower in r²SCAN than its usual form), fcc Pt and hcp Zn.", "Our list of phases has no other structure of this formula, so none was compared.", "r²SCAN puts the magnetic metals Cr, Fe and Co too low in energy beside many of their compounds, so one that has been made can seem unstable, most of all where that element is among its competing phases. In our tests, the formation energies of CoSb, Co₂P, Zr₂Co, HfCo₂, FeGe, FeSi and Cr₃Si lay about 0.1 to 0.2 eV per atom above measured ones, but those of Pt's alloys with Cr or Fe (CrPt₃, FePt, FePt₃ and Fe₃Pt) lay about as far below.", "r²SCAN can give a metal moments that are too large, or that the real one lacks, and can choose the wrong order."], "structure": {"cell": {"a": 5.588, "b": 7.115, "c": 2.78}, "sites": [["Co", "2a", 0, 0, 0], ["Pt", "4f", 0.25, 0.25, 0.5], ["Zn", "2b", 0.5, 0, 0]], "relaxed_in": "r²SCAN", "before_relaxation": {"source": "a calculated one from the Alexandria database", "space_group": "Cmmm", "cell": {"a": 5.584, "b": 7.247, "c": 2.781}, "sites": [["Co", "2a", 0, 0, 0], ["Pt", "4f", 0.25, 0.25, 0.5], ["Zn", "2b", 0.5, 0, 0]]}}, "values": {"formation_energy_eV_per_atom": -0.361, "energy_above_hull_meV_per_atom": 24, "cohesive_energy_eV_per_atom": 4.75, "band_gap_eV": 0.0, "states_at_fermi_level_per_eV_per_atom": 0.42, "unenhanced_sommerfeld_coefficient_mJ_per_K2_per_mol_of_atoms": 0.98, "density_g_per_cm3": 15.46, "volume_Å3_per_atom": 13.81, "magnetic_order": "antiferromagnetic", "kind_of_order_is_decided_in_this_method": true, "net_moment_μB_per_formula_unit": 0.0, "formation_energy_with_spin_orbit_eV_per_atom": -0.339, "band_gap_with_spin_orbit_eV": 0.0, "states_at_fermi_level_with_spin_orbit_per_eV_per_atom": 0.42, "dimensions_of_bonding": 3, "is_polar": false, "nearest_neighbours_Å": {"Co–Pt": 2.65, "Pt–Zn": 2.65}, "neighbours": {"Co": "8 Pt at 2.65 Å, 2 Co at 2.78 Å and 2 Zn at 2.79 Å [cuboctahedron]", "Pt": "4 Co at 2.65 Å, 4 Zn at 2.65 Å and 4 Pt (2 at 2.78 and 2 at 2.79 Å) [cuboctahedron]", "Zn": "8 Pt at 2.65 Å, 2 Zn at 2.78 Å and 2 Co at 2.79 Å [cuboctahedron]"}, "lowest_mixture_of_other_formulas": [{"formula": "PtZn", "space_group": "P4/mmm", "share_of_atoms": 0.5, "formation_energy_eV_per_atom": -0.632, "structure_is_from": "the Materials Project"}, {"formula": "CoPt2", "space_group": "I4/mmm", "share_of_atoms": 0.3, "formation_energy_eV_per_atom": -0.152, "structure_is_from": "Alexandria"}, {"formula": "Co3Pt", "space_group": "P6_3/mmc", "share_of_atoms": 0.2, "formation_energy_eV_per_atom": -0.117, "structure_is_from": "the Materials Project"}], "energy_above_that_mixture_meV_per_atom": 24}, "run_times": {"relaxation_and_ground_state": ["The learned potential PET-OMat, first guess at the structure, which DFT may not use (4 atoms): 11 s on 4 vCPUs (AMD EPYC).", "Our DFT code, r²SCAN single point, 11 runs: from 6 s (4 atoms, 168 k-points, spin-polarised) to 36 s (8 atoms, 392 k-points, spin-polarised, light settings) on 4 vCPUs (Intel Xeon), summing to 3.9 min.", "Our DFT code, r²SCAN single point, 6 runs (spin-polarised): from 18 s (8 atoms, 780 k-points) to 73 s (16 atoms, 250 k-points, light settings) on 16 vCPUs (Intel Xeon), summing to 3.8 min.", "Our DFT code, r²SCAN relaxation, 3 runs (spin-polarised): from 15 s (4 atoms, 704 k-points, 5 steps) to 42 s (4 atoms, 3,744 k-points, 6 steps) on 16 vCPUs (Intel Xeon), summing to 86 s.", "Our DFT code, r²SCAN single point (16 atoms, 196 k-points, spin-polarised, light settings): 40 s on 16 vCPUs (Intel Xeon).", "Our DFT code, r²SCAN relaxation (16 atoms, 192 k-points, spin-polarised, 6 steps): 3.0 min on 16 vCPUs (Intel Xeon).", "Our DFT code, r²SCAN single point with band energies (8 atoms, 780 k-points, bands at 350 k-points, spin-polarised): 26 s on 16 vCPUs (Intel Xeon).", "Our DFT code, r²SCAN single point with density of states (8 atoms, 220 k-points, 1,760-point k-mesh for the density of states, spin-polarised): 17 s on 16 vCPUs (Intel Xeon).", "Our DFT code, r²SCAN+SOC single point with density of states (8 atoms, 220 k-points, 1,760-point k-mesh for the density of states): 46 s on 16 vCPUs (AMD EPYC).", "Together these used 3.0 vCPU-hours."]}}